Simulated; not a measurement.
{"formula": "SiC", "crystal": "3C-SiC", "space_group": "F-43m", "property": "how much a point defect lowers the lattice thermal conductivity", "of": {"defect": "W on Si's site", "site": "4a (0, 0, 0)", "charge": 2, "unpaired_electrons": 0, "guest's_distance_from_that_site_in_r²SCAN_Å": 0.0, "masses_amu": {"W": 183.8, "Si": 28.1}, "1e20_per_cm3_as_percent_of_the_atoms": 0.1}, "series": ["Defects on Si's site in 3C-SiC, at a charge of +2, as scatterers of heat", "W on Si's site in 3C-SiC, at each charge, as a scatterer of heat", "W on Si's site in different crystals, at a charge of +2, as a scatterer of heat"], "method": {"programs": "VASP 6.6.1 for the forces, phono3py 4.13 for three-phonon scattering and the Boltzmann equation, FourPhonon 1.3 for four-phonon scattering, and our own scripts for the sum over the three lowest branches, isotope scattering (by Tamura's formula), relaxations, force constants and T-matrix", "steps": ["The defect's spin and starting structure were taken from a separate search of ours in VASP, among several structures. By that search's energies in r²SCAN, set against HSE06's band edges, this is its stable charge for Fermi levels from 0 to 1.28 eV above the valence-band top, in a gap of 2.23 eV.", "It was relaxed in r²SCAN in supercells of 64 and 216 sites, and from r²SCAN's structure in HSE06 and in PBEsol in 64, each at that method's own lattice constants, in a uniform background charge. Since one k-point can distort a defect in the small supercell, r²SCAN relaxed it there with 4 symmetric ones, and the force that one alone then leaves was taken out of the other two methods' relaxations. Its distances and stretching constants are given for the large supercell in r²SCAN, and for the small one in the other two.", "In each of those, force constants were calculated for the guest and its first neighbours, and for any far-moved or spin-bearing atoms and their neighbours, by moves of ±0.02 Å, with symmetry used for equivalent atoms. In r²SCAN's small supercell that was done for the nearest 17 atoms, out to about the second neighbours, and every method takes the outer ones' part from there. HSE06 and PBEsol take the change from the small supercell to the large one from r²SCAN. Further out, to about 8 Å, the change in the force constants comes from the defect's strain and the pure crystal's third-order constants.", "Each phonon's rate of scattering is the T-matrix's, which holds to all orders for one defect in an endless crystal (after Mingo and others, 2010). It's averaged over the defect's orientations, multiplied by the concentration, and added to the phonon's other rates. A rate that is given for a frequency is a weighted mean over the phonons within about 12% of it, each scaled to it as the fourth power (or within about 20% and as the square, for the pure crystal's). So near a sharp resonance it can be far from the rate at that very frequency. Mass and bonds interfere, so their separate parts don't add up to the whole. A resonance here is a frequency at which one scattering channel's phase shift rises through an odd multiple of π/2, where that channel scatters as strongly as it can. It may be sharp or very broad, and is counted only if the shift goes on by at least 0.1π before it falls back. The shifts are found with the crystal's spectrum smoothed over about 0.2% of its highest frequency, so a resonance that needs a sharper feature of that spectrum, such as a flat band's edge, isn't counted. In 200 tests on coarser grids of frequencies and wavevectors, 96% gave the same result within 3%. In the others the lowest resonance moved by up to 60%, or was found on only one grid.", "The pure crystal was relaxed in each method, at 0 K and with no thermal expansion. HSE06's was relaxed in r²SCAN with the hybrid's change in the forces and stress added, as found in a supercell of 64 atoms.", "Its harmonic force constants come from moving each atom by ±0.02 Å, in r²SCAN in a supercell of 216 atoms. HSE06's and PBEsol's are those, plus the method's own difference from r²SCAN in 64 atoms. Each supercell has one k-point, away from Γ, and a cutoff of 420 eV. The dipoles' long-range part has VASP's Born charges in PBEsol, and the electronic permittivity in r²SCAN from our DFT code. It's multiplied by 1.02 in HSE06 and 0.92 in PBEsol, as fitted to their distant force constants.", "Its third- and fourth-order constants were fitted to the forces in small, randomly shaken supercells, in r²SCAN and in PBEsol. HSE06 has no fit of its own. It takes r²SCAN's, with the third order multiplied by 1.02, the ratio of the two methods' cubic forces in one shaken supercell.", "The conductivity is the lattice's alone, with three-phonon, four-phonon and natural isotope scattering, and is a mean over directions unless one is named. Relaxation times were summed over a mesh of 29,791 wavevectors, except in the three lowest branches, which our own script summed over 6,000 distinct ones that crowd towards Γ. There the three- and four-phonon rates are interpolated, with the three-phonon ones near Γ calculated on meshes two and four times as fine. For longer waves than were calculated, both are taken to fall as the square of the frequency. What the full solution of the Boltzmann equation adds to the relaxation times' result was taken from a mesh of 9,261 wavevectors, and the tunnelling between branches was added."], "known_error": "This method missed our pass mark against measurements at 300 K. For 11 impurities that give few free carriers, r²SCAN's added thermal resistivity is typically off by a factor of 1.6, either way, where the mark was 1.5. The worst three are off by 2.5 to 3, and the conductivity itself typically by 22%. Of 21 pairs of their samples that differ clearly, 15 are in the right order. A twelfth impurity gave no result. It's much worse for dopants that give free carriers. For five in Si, 3C-SiC and GaN, the measured added resistivity is typically four times r²SCAN's, and can be far more, probably because the carriers' own scattering is left out. So these values aren't those of a crystal with that many free carriers. The change in the force constants is cut off beyond the nearest atoms, in every method alike. Against r²SCAN's own forces for a frozen sound wave, on ten dopants, that put the bonds' part of the scattering off by about 10% in the middle of the acoustic band, and by a typical factor of 1.5 (2.7 at worst) at the lowest frequencies tested, either way. Against published calculations of 12 defects, r²SCAN's added resistivity is within 40% for nine. For three shallow dopants it's about two to four times smaller than theirs, which we haven't explained."}, "results": {"r²SCAN": {"mean_conductivity_at_300_K_without_free_carriers_W_per_m_K": {"pure": 477, "1e17 per cm³": 470, "1e18 per cm³": 432, "1e19 per cm³": 321, "1e20 per cm³": 136, "1e21 per cm³": 31.5}, "defects_per_cm3_that_lower_it_by": {"a tenth": 1.1e+18, "half": 2.9e+19}, "with_1e20_defects_per_cm3": {"fall_at_300_K_percent": 71, "added_thermal_resistivity_at_300_K_m_K_per_kW": 5.2, "conductivity_at_300_K_with_part_of_the_scattering_W_per_m_K": {"the change of mass alone": 157, "the change of the bonds alone": 321}, "other_conductivities_W_per_m_K": {"at 200 K": {"pure": 921, "with_defects": 164}, "at 400 K": {"pure": 317, "with_defects": 117}, "at 600 K": {"pure": 190, "with_defects": 91.2}, "with boundaries that limit free paths to 20 nm, at 300 K": {"pure": 37.9, "with_defects": 28.6}, "with boundaries that limit free paths to 100 nm, at 300 K": {"pure": 115, "with_defects": 57.8}, "with boundaries that limit free paths to 1000 nm, at 300 K": {"pure": 282, "with_defects": 84.2}}, "below_which_half_of_the_heat_is_carried_by_relaxation_times_at_300_K": {"frequency_THz": {"pure": 5.7}, "free_path_nm": {"pure": 470}}, "mean_scattering_rates_of_phonons_at_300_K_per_ns": {"2 THz": {"by_the_defects": 3.4, "by_their_mass_alone": 3.2, "by_their_bonds_alone": 0.14, "in_the_pure_crystal": 1.9}, "3 THz": {"by_the_defects": 43, "by_their_mass_alone": 39, "by_their_bonds_alone": 0.73, "in_the_pure_crystal": 9.2}, "4 THz": {"by_the_defects": 680, "by_their_mass_alone": 610, "by_their_bonds_alone": 2.3, "in_the_pure_crystal": 8.1}, "6 THz": {"by_the_defects": 150, "by_their_mass_alone": 140, "by_their_bonds_alone": 11, "in_the_pure_crystal": 25}, "8 THz": {"by_the_defects": 96, "by_their_mass_alone": 66, "by_their_bonds_alone": 37, "in_the_pure_crystal": 28}, "12 THz": {"by_the_defects": 96, "by_their_mass_alone": 62, "by_their_bonds_alone": 47, "in_the_pure_crystal": 100}}}, "lowest_resonance": {"frequency_THz": 4.2}, "the_guest's_neighbours": [{"to": "4 C", "distance_Å": 1.96, "stretching_constant_eV_per_Å2": 19.6}], "Si's_neighbours_in_the_pure_crystal": [{"to": "4 C", "distance_Å": 1.89, "stretching_constant_eV_per_Å2": 10.0}], "principal_stiffnesses_against_moving_that_atom_alone_eV_per_Å2": {"W": [39.5, 39.5, 39.5], "Si in the pure crystal": [26.3, 26.3, 26.3]}}, "HSE06": {"mean_conductivity_at_300_K_without_free_carriers_W_per_m_K": {"pure": 517, "1e17 per cm³": 509, "1e18 per cm³": 466, "1e19 per cm³": 341, "1e20 per cm³": 141, "1e21 per cm³": 32.5}, "defects_per_cm3_that_lower_it_by": {"a tenth": 1e+18, "half": 2.6e+19}, "with_1e20_defects_per_cm3": {"fall_at_300_K_percent": 73, "added_thermal_resistivity_at_300_K_m_K_per_kW": 5.2, "conductivity_at_300_K_with_part_of_the_scattering_W_per_m_K": {"the change of mass alone": 163, "the change of the bonds alone": 338}, "other_conductivities_W_per_m_K": {"at 200 K": {"pure": 986, "with_defects": 168}, "at 400 K": {"pure": 344, "with_defects": 122}, "at 600 K": {"pure": 207, "with_defects": 95.7}, "with boundaries that limit free paths to 20 nm, at 300 K": {"pure": 39.1, "with_defects": 29.4}, "with boundaries that limit free paths to 100 nm, at 300 K": {"pure": 121, "with_defects": 60.0}, "with boundaries that limit free paths to 1000 nm, at 300 K": {"pure": 305, "with_defects": 87.8}}, "below_which_half_of_the_heat_is_carried_by_relaxation_times_at_300_K": {"frequency_THz": {"pure": 5.8}, "free_path_nm": {"pure": 510}}, "mean_scattering_rates_of_phonons_at_300_K_per_ns": {"2 THz": {"by_the_defects": 3.5, "by_their_mass_alone": 3.2, "by_their_bonds_alone": 0.15, "in_the_pure_crystal": 1.9}, "3 THz": {"by_the_defects": 44, "by_their_mass_alone": 39, "by_their_bonds_alone": 0.77, "in_the_pure_crystal": 8.5}, "4 THz": {"by_the_defects": 680, "by_their_mass_alone": 600, "by_their_bonds_alone": 2.5, "in_the_pure_crystal": 7.4}, "6 THz": {"by_the_defects": 150, "by_their_mass_alone": 140, "by_their_bonds_alone": 12, "in_the_pure_crystal": 22}, "8 THz": {"by_the_defects": 97, "by_their_mass_alone": 66, "by_their_bonds_alone": 40, "in_the_pure_crystal": 28}, "12 THz": {"by_the_defects": 95, "by_their_mass_alone": 63, "by_their_bonds_alone": 46, "in_the_pure_crystal": 91}}}, "lowest_resonance": {"frequency_THz": 4.3}, "the_guest's_neighbours": [{"to": "4 C", "distance_Å": 1.95, "stretching_constant_eV_per_Å2": 20.3}], "Si's_neighbours_in_the_pure_crystal": [{"to": "4 C", "distance_Å": 1.88, "stretching_constant_eV_per_Å2": 10.5}], "principal_stiffnesses_against_moving_that_atom_alone_eV_per_Å2": {"W": [40.7, 40.7, 40.7], "Si in the pure crystal": [27.0, 27.0, 27.0]}}, "PBEsol": {"mean_conductivity_at_300_K_without_free_carriers_W_per_m_K": {"pure": 463, "1e17 per cm³": 455, "1e18 per cm³": 416, "1e19 per cm³": 306, "1e20 per cm³": 129, "1e21 per cm³": 30.0}, "defects_per_cm3_that_lower_it_by": {"a tenth": 1e+18, "half": 2.7e+19}, "with_1e20_defects_per_cm3": {"fall_at_300_K_percent": 72, "added_thermal_resistivity_at_300_K_m_K_per_kW": 5.6, "conductivity_at_300_K_with_part_of_the_scattering_W_per_m_K": {"the change of mass alone": 150, "the change of the bonds alone": 295}, "other_conductivities_W_per_m_K": {"at 200 K": {"pure": 892, "with_defects": 156}, "at 400 K": {"pure": 306, "with_defects": 110}, "at 600 K": {"pure": 182, "with_defects": 85.2}, "with boundaries that limit free paths to 20 nm, at 300 K": {"pure": 37.5, "with_defects": 28.0}, "with boundaries that limit free paths to 100 nm, at 300 K": {"pure": 113, "with_defects": 56.4}, "with boundaries that limit free paths to 1000 nm, at 300 K": {"pure": 279, "with_defects": 81.6}}, "below_which_half_of_the_heat_is_carried_by_relaxation_times_at_300_K": {"frequency_THz": {"pure": 5.5}, "free_path_nm": {"pure": 510}}, "mean_scattering_rates_of_phonons_at_300_K_per_ns": {"2 THz": {"by_the_defects": 4.3, "by_their_mass_alone": 3.9, "by_their_bonds_alone": 0.19, "in_the_pure_crystal": 2.6}, "3 THz": {"by_the_defects": 66, "by_their_mass_alone": 55, "by_their_bonds_alone": 0.99, "in_the_pure_crystal": 8.7}, "4 THz": {"by_the_defects": 790, "by_their_mass_alone": 720, "by_their_bonds_alone": 3.2, "in_the_pure_crystal": 7.2}, "6 THz": {"by_the_defects": 120, "by_their_mass_alone": 120, "by_their_bonds_alone": 16, "in_the_pure_crystal": 25}, "8 THz": {"by_the_defects": 100, "by_their_mass_alone": 65, "by_their_bonds_alone": 50, "in_the_pure_crystal": 32}, "12 THz": {"by_the_defects": 110, "by_their_mass_alone": 68, "by_their_bonds_alone": 50, "in_the_pure_crystal": 100}}}, "lowest_resonance": {"frequency_THz": 4.0}, "the_guest's_neighbours": [{"to": "4 C", "distance_Å": 1.96, "stretching_constant_eV_per_Å2": 19.6}], "Si's_neighbours_in_the_pure_crystal": [{"to": "4 C", "distance_Å": 1.89, "stretching_constant_eV_per_Å2": 10.1}], "principal_stiffnesses_against_moving_that_atom_alone_eV_per_Å2": {"W": [38.2, 38.2, 38.2], "Si in the pure crystal": [25.2, 25.2, 25.2]}}}, "agreement": "At 300 K, 1e20 of these defects per cm³ lower the mean conductivity by 71% in r²SCAN, 73% in HSE06 and 72% in PBEsol. So the methods agree closely on the added resistivity, whose largest value is 1.09 times the smallest. Beside that of the Si that it replaces, the guest's mean stiffness is 50% higher in r²SCAN, 51% higher in HSE06 and 51% higher in PBEsol. In every method the change of mass alone scatters more than that of the bonds. The lowest resonance is at 4.2 THz in r²SCAN, 4.3 THz in HSE06 and 4.0 THz in PBEsol.", "structure": {"host": {"cell_in_Å": {"r²SCAN": {"a": 4.354}, "HSE06": {"a": 4.344}, "PBEsol": {"a": 4.358}}, "sites_in_r²SCAN": [["Si", "4a", 0.0, 0.0, 0.0], ["C", "4c", 0.25, 0.25, 0.25]], "starting_structure": "a measured one from the Crystallography Open Database"}, "the_guest's_place_in_r²SCAN_as_fractions_of_the_cell": [0.001, 0.001, 0.999], "nearby_atoms_in_r²SCAN_in_Å_from_the_guest_with_x_along_a_and_y_in_the_plane_of_a_and_b": [["W", 0.0, 0.0, 0.0], ["C", 1.13, 1.13, 1.14], ["C", -1.13, -1.13, 1.13], ["C", -1.14, 1.13, -1.13], ["C", 1.13, -1.14, -1.13], ["Si", 2.22, 2.22, -0.03], ["Si", -2.22, -2.22, -0.03], ["Si", -2.22, -0.03, -2.22], ["Si", 0.03, 2.22, -2.22], ["Si", 2.22, -0.03, 2.22], ["Si", 0.03, -2.22, 2.22], ["Si", 2.22, -2.22, 0.03], ["Si", -0.03, -2.22, -2.22], ["Si", 2.22, 0.03, -2.22], ["Si", -2.22, 2.22, 0.03], ["Si", -2.22, 0.03, 2.22], ["Si", -0.03, 2.22, 2.22]]}, "notes": {"on all the methods": ["These values are for this defect alone, spread at random, with no clusters or precipitates. The higher concentrations may be far more than the crystal can dissolve.", "A charged defect comes with free carriers or with other defects that balance its charge, and their own scattering is left out, as is any heat that carriers conduct. For a shallow dopant, the free carriers can scatter more than the dopant does.", "The charge's pull on the ions is included only within the supercell. In 16 tests in r²SCAN, carrying it on to 11 Å by Coulomb's law typically raised the added resistivity by about 10% (from −4 to +21%), so it's probably a little low here, unless other charges screen that pull. The rates at the lowest frequencies typically rose by half, and at most nearly threefold, while some others fell. In 56 more tests it moved the lowest resonance by over 10% in about a tenth, and at most by a factor of two.", "Spin–orbit coupling is left out.", "In r²SCAN, the added resistivity at 1e20 per cm³ changes by 8% without the finest mesh of wavevectors, by relaxation times, and by 5.1% if the second neighbours' own force constants come from the strain alone.", "In the small supercell, one k-point leaves a force of up to 0.27 eV/Å in r²SCAN on the structure that was relaxed with several. So the defect feels its periodic images strongly there, and the other methods' differences from r²SCAN are less sure.", "The pure crystal's own force constants and scattering rates were calculated once beforehand, in 93 core-hours, which the runs below leave out.", "VASP prints its BRMIX warning once in a charged cell's first, rough run, since that starts from neutral atoms' density. That one is harmless."]}, "run_times": ["r²SCAN relaxation in VASP, 2 runs (64 to 216 atoms): 176 to 1,011 s each on 32 vCPUs (AMD EPYC, Intel Xeon).", "r²SCAN relaxation in VASP (64 atoms): 38 s on 16 vCPUs (AMD EPYC).", "r²SCAN force constants in VASP (64 atoms): 418 s on 16 vCPUs (AMD EPYC).", "the change in the force constants, and the supercell's stability, 4 runs: 2 s each on 4 vCPUs (AMD EPYC, Intel Xeon).", "r²SCAN force constants in VASP, 2 runs (216 atoms): 1,569 to 1,604 s each on 32 vCPUs (AMD EPYC).", "the T-matrix, and the Boltzmann equation in phono3py, 3 runs: 320 to 520 s each on 16 vCPUs (AMD EPYC, Intel Xeon).", "the scattering's phase shifts, for any resonances, 3 runs: 78 to 94 s each on 16 vCPUs (Intel Xeon).", "HSE06 relaxation in VASP (64 atoms): 205 s on 16 vCPUs (AMD EPYC).", "HSE06 force constants in VASP (64 atoms): 777 s on 16 vCPUs (AMD EPYC).", "PBEsol relaxation in VASP (64 atoms): 39 s on 16 vCPUs (AMD EPYC).", "PBEsol force constants in VASP (64 atoms): 125 s on 16 vCPUs (AMD EPYC)."]}